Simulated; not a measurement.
{"formula": "CeHBrCl", "space_group": "P-6m2", "property": "magnetic ordering temperature, exchange couplings and magnons", "method": {"name": "r²SCAN+rVV10 fit to collinear orders' energies, with a classical Monte Carlo", "program": "The DFT code and UppASD 6.0.2", "known_error": "Our tests had too few crystals with such spins to give its error."}, "notes": ["These values belong to the calculated collinear order, which may well not be the real one, and another order would have others.", "The couplings are from the energies of collinear orders, with the relaxed crystal held. 19 runs were made, in cells of up to 32 atoms, of which 5 are left out, for moments that changed their sizes or directions. The k-meshes have 30 to 147 points. The order's distortion, which is averaged out of the structure, is left out of these runs too. It lowers the calculated order, so the model can understate that order's stability and its ordering temperature.", "The Curie–Weiss temperature is much rougher than an ordering temperature, and can have the wrong sign where couplings compete.", "With the same couplings, quantum spins S would have mean-field and Curie–Weiss temperatures (S + 1)/S times as large as these classical ones.", "An element's sites are numbered as they come in the structure.", "The remaining notes are on the crystal's structure and ground state.", "r²SCAN leaves the 4f electron of trivalent Ce at the Fermi level, which can make an insulator a metal. A partly filled 4f shell has several states in r²SCAN, and a calculation can end in one that is up to 0.1 eV per atom above the lowest.", "Beside the open 4f shell of trivalent Ce, Eu or Yb, the gap in r²SCAN+rVV10 usually opens at the 4f levels, and was 4 to 8 times too narrow in our tests on five oxides.", "r²SCAN+rVV10 can choose the wrong magnetic order, or give one to a crystal that really has none."], "caution": "Some of these results are doubtful; see the notes after them.", "structure": {"cell": {"a": 4.001, "c": 13.405}, "sites": [["Ce", "1a", 0, 0, 0], ["Ce", "1b", 0, 0, 0.5], ["H", "1c", "1/3", "2/3", 0], ["H", "1f", "2/3", "1/3", 0.5], ["Br", "2h", "1/3", "2/3", 0.3542], ["Cl", "2i", "2/3", "1/3", 0.1312]], "relaxed_in": "r²SCAN+rVV10", "starting_structure": "a calculated one from the Open Quantum Materials Database"}, "values": {"neel_temperature_K": null}, "ground_state": {"method": "r²SCAN+rVV10", "program": "dft", "energy_above_hull_meV_per_atom": 1, "magnetic_order": "antiferromagnetic"}, "notes_on_the_results": {"notes": ["The fit is too poor for any of the figures below to be given as a value. Such a misfit comes from couplings of more than two spins, from orbitals that are filled differently in different orders, or from longer couplings than could be fitted.", "They are fitted to E = −Σ J e·e over pairs of unit vectors, so a positive J favours parallel spins. There are 7 couplings, out to 8.0 Å, which take in those of longer bonds. Of the couplings, 5 are too small to tell from none, and taken as none. The fit has no separate term for one bond within that reach, at 8.00 Å, so its coupling is either missing or taken in by others. The fit misses the energies by 22 meV per spin, where those energies span 210 meV per spin. The spins are Ce1 1.0 and Ce2 1.0 μB, by the orders' net moments. Spin–orbit coupling is left out, and the functional describes the f moments of Ce badly, so what follows may be far from the truth.", "The chief couplings in meV, each with the first atom's number of such neighbours and how their spins lie: Ce1–Ce1 −98.1 (6 at 4.00 Å, 67% opposed), +87.7 (6 at 6.93 Å, 33% opposed).", "All of one atom's couplings add up to: Ce1 +372, Ce2 0.00 meV. In such a sum each counts as positive where it favours this order. In the model, parallel spins lie 109 meV per spin above this order, with the structure held.", "Cooled in UppASD, the model ends in a spiral or canted state, 110 meV per spin below this order. That gain is 54.7% of the cooled state's energy. In that state the Ce1–Ce1 pairs at 4.00 Å that are parallel in this order have a mean cosine of −0.50, and the Ce1–Ce1 pairs at 6.93 Å that are opposed in this order have a mean cosine of +1.00.", "In a classical Monte Carlo (UppASD) the cooled state orders at 1700 K, against 3170 K in mean field. That state isn't the collinear order that was calculated. In one direction its order has next to no stiffness, since its layers or chains are hardly coupled or since couplings cancel, and a lone layer or chain of such spins never quite orders. So the Monte Carlo's figure is only an estimate: the temperature at which the order spreads across the finite sample that was simulated, or across one of its layers. Whether and where the real crystal orders would depend on its anisotropy and on quantum fluctuations, which are left out. The Curie–Weiss temperature is −122 K for these classical spins.", "The remaining notes are on the crystal's structure and ground state.", "In its magnetic order, a distortion shifts atoms by up to 0.01 Å, which is averaged out in the structure that is given."]}, "run_times": {"this_property": ["r²SCAN+rVV10 single point, 17 runs (spin-polarised): from 55 s (16 atoms, 60 k-points) to 22 min (32 atoms, 36 k-points) on 16 vCPUs, summing to 2.9 h.", "r²SCAN+rVV10 single point, 2 runs (8 atoms, 147 k-points, spin-polarised): 2.5 to 2.7 min each on 4 vCPUs (Intel Xeon).", "UppASD, classical Heisenberg Monte Carlo temperature scan with the model's ground state (8 spins and 24 couplings per cell, supercells of some thousands of spins): 64 s on 16 vCPUs (AMD EPYC).", "Together these used 47 vCPU-hours."]}}